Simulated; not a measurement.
{"formula": "InAl3As4", "space_group": "P-43m", "property": "point defect", "of": {"defect": "Si on Al's site"}, "method": {"name": "DD-RSH-CAM supercell at one k-point, with the atoms relaxed from where r²SCAN left them after a search in PBEsol, and corrected for its size, with r²SCAN's changes of energy in a larger supercell of 96 atoms", "program": "VASP 6.6.1, with our DFT code for the band gap and the permittivities, and pydefect 0.10.1 for the correction", "known_error": "Seventeen donors' levels were 0.19 eV from measured ones on average, but the six deeper than 0.1 eV were 0.4 off and the worst 1.7; those tests had no larger supercell and no relaxation in the hybrid."}, "notes": ["Charges from +1 to −1 were calculated, in a supercell of 48 atoms whose images lie 10.0 Å apart. There, at one mean-value k-point, away from Γ, VASP relaxed ten defect structures with PBEsol, and then, with r²SCAN, the best at each charge that the defect held. A relaxation stops, often at its first step in the second functional, once it is predicted to gain under 4 meV more in the first or 8 meV in the second, and that gain is counted. One that runs out of steps may have up to 50 meV left. The size correction (after Kumagai and Oba) uses a static permittivity of 11.2.", "Only the nearest neighbours are listed, so longer bonds may be left out.", "The remaining notes are on the crystal's structure and ground state.", "The gap in r²SCAN is typically 20 to 30% too narrow, by our tests."], "caution": "Some of these results are doubtful; see the notes after them.", "structure": {"cell": {"a": 5.78}, "sites": [["In", "1a", 0, 0, 0], ["Al", "3c", 0, 0.5, 0.5], ["As", "4e", 0.2606, 0.2606, 0.2606]], "relaxed_in": "r²SCAN", "starting_structure": "an ordered model of a disordered alloy, made by putting other elements into a structure from the Materials Project or the Crystallography Open Database and relaxing it with the learned potential PET-OMat"}, "values": {"host_band_gap_eV": 2.29, "stable_charges": [1, 0, -1], "transition_levels": [{"charges": "+1/0", "above_valence_band_eV": null, "below_conduction_band_eV": null}, {"charges": "0/-1", "above_valence_band_eV": null, "below_conduction_band_eV": null}]}, "ground_state": {"method": "r²SCAN", "program": "our DFT code", "energy_above_hull_meV_per_atom": 11, "magnetic_order": "none"}, "notes_on_the_results": {"notes": ["VASP then relaxed the perfect cell and three of the defect's structures in DD-RSH-CAM, on the same lattice. The perfect cell's atoms hardly moved. The valence-band top is the perfect cell's highest level, moved by r²SCAN's step from its k-point to the true top, and the gap of 2.3 eV is DD-RSH-CAM's by our DFT code. DD-RSH-CAM's share of exact exchange falls from 100% at short range to 11% at long range, which is the inverse of the crystal's electronic permittivity, and is half way between at 0.4 Å.", "A carrier is widely spread in the hybrid. In so small a cell its exchange with itself and the size correction then make its level too deep, so that isn't settled.", "With r²SCAN, VASP also relaxed the states that are stable or nearly so in a larger supercell, of 96 atoms whose images lie 14.2 Å apart, and corrected them likewise. That changed their energies by 0.00 eV at +1, −0.06 eV at 0 and −0.04 eV at −1. DD-RSH-CAM wasn't run in that cell, and its energies at those charges are given the same changes.", "As the Fermi level rises through the gap, the defect's charge goes from +1 to 0, then −1. (+1/0) isn't settled, and came out 2.14 eV above the valence-band top and 0.15 eV below the conduction-band bottom. (0/−1) isn't settled, and came out 2.19 eV above the valence-band top and 0.10 eV below the conduction-band bottom.", "Counting from the valence-band top, the study from r²SCAN's energies, in HSE06's gap of 2.2 eV, has (+1/−1) at 2.02 eV. That puts (+1/−1) 0.16 eV below HSE06's conduction-band bottom.", "At a charge of +1, it has 4 As at 2.40 Å, where Al had 4 As at 2.47 Å. At a charge of 0, with one unpaired electron and 30% of the atoms' spin on one Si, it has 4 As at 2.43 to 2.46 Å, where Al had 4 As at 2.47 Å. At a charge of −1, it has 3 As at 2.40 to 2.45 Å, where Al had 4 As at 2.47 Å (of which 1 As is now 3.70 Å away), and lies 1.4 Å off the site.", "The defect's own relaxation in DD-RSH-CAM gained 0.00 eV at +1, 0.00 eV at 0 and 0.01 eV at −1. At a charge of 0 a carrier has a wide orbital, which in so small a cell gains up to 0.20 eV too much by exchange with itself, so it may be bound that much less.", "The following capture's numbers are only for information, and aren't settled, since its level isn't. At a charge of 0 the defect can capture a hole from the valence-band top, which frees 2.14 eV. The atoms then move, by 1.4 amu^½ Å in mass-weighted distance, and give 0.13 eV to phonons, so the emission peaks at 2.00 eV. Of that relaxation, 0.04 eV is the correction for the cell's size, mostly for the ions' polarisation beyond it. The motion and its forces are only those within the cell. By the forces that set off that motion, the phonons' mean energy is 29 meV, and so the Huang–Rhys factor is 4.6. That makes the band 0.15 eV wide at half its height in the cold, and 0.20 eV at 300 K. The two states' parabolas cross 7.6 eV up, which is the classical barrier to capture without light. Any error in DD-RSH-CAM's gap passes into these energies."]}, "run_times": {"this_property": ["Our DFT code, r²SCAN DFPT permittivity and Born charges with their ground state (8 atoms, 5×5×5 k-mesh, further k-points of its own for the field's response): 25 s on 4 vCPUs (AMD EPYC).", "Our DFT code, RPA@r²SCAN dielectric matrix at one q-point with its ground state (8 atoms, 4 k-points, 805 empty bands, 150 eV screening cutoff): 10 s on 16 vCPUs (Intel Xeon).", "Our DFT code, DD-RSH-CAM single point (8 atoms, 54 k-points): 27 s on 16 vCPUs (Intel Xeon).", "Our DFT code, r²SCAN single point (8 atoms, 54 k-points): 5 s on 4 vCPUs (AMD EPYC).", "Our DFT code, HSE06 single point (8 atoms, 54 k-points): 14 s on 16 vCPUs (AMD EPYC).", "Our DFT code, r²SCAN single point with band energies (8 atoms, 5×5×5 k-mesh, bands at 4 k-points): 5 s on 4 vCPUs (AMD EPYC).", "Our DFT code, r²SCAN DFPT Γ-point phonons, permittivity and Born charges with their ground state (8 atoms, 5×5×5 k-mesh, further k-points of its own for the field's response): 29 s on 16 vCPUs (AMD EPYC).", "pydefect, finite-size charge corrections, 15 runs: 2 to 3 s each on 4 vCPUs (AMD EPYC), summing to 35 s.", "Its runs, timed or not, include those on the perfect crystal, and the semilocal search for the defect's structures."]}}